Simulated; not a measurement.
{"formula": "LiN3", "space_group": "C2/m", "property": "relaxed structure and formation energy", "method": {"name": "r²SCAN", "program": "dft", "known_error": "On compounds other than oxides and halides in our tests, it missed measured formation enthalpies by 0.06 eV per atom and volumes by 1.6% on average. Its competing phases and elements may have used any of our builds. Put on one zero, their energies agreed within 0.13 meV per atom in nine of ten, but about one magnetic run in fifty ended in another state."}, "notes": ["A learned potential took the relaxation's first steps, and DFT finished it. No distortion of lower symmetry was looked for, except any that an order of spins or orbitals brings, so the crystal may be unstable against one.", "The hull is built from a list of measured and predicted phases of these elements, in the same method. Most of those were relaxed by a learned potential and then loosely by DFT, which in a few left the potential's cell as it was.", "A label such as N1 counts that element's sites, in the structure's order.", "The formation energy is relative to bcc Li and N₂ molecules.", "r²SCAN makes azides too stable beside N₂. In our tests without dispersion, 11 metal azides all came out below their measured formation enthalpies (Gray and Waddington, 1956, Proc. R. Soc. Lond. A 235, 106), by 0.5 to 1.1 eV for each N₃ group. So an azide can seem stable though the real one would release energy by giving off N₂.", "The gap in r²SCAN is typically 20 to 30% too narrow, by our tests."], "structure": {"cell": {"a": 5.541, "b": 3.296, "c": 4.849, "beta": 105.03}, "sites": [["Li", "2a", 0, 0, 0], ["N", "2d", 0, 0.5, 0.5], ["N", "4i", 0.3849, 0, 0.2605]], "relaxed_in": "r²SCAN", "before_relaxation": {"source": "a calculated one from the Materials Project", "space_group": "C2/m", "cell": {"a": 5.503, "b": 3.269, "c": 4.84, "beta": 104.78}, "sites": [["Li", "2a", 0, 0, 0], ["N", "2d", 0, 0.5, 0.5], ["N", "4i", 0.3846, 0, 0.2592]]}}, "values": {"formation_energy_eV_per_atom": -0.162, "energy_above_hull_meV_per_atom": 52, "cohesive_energy_eV_per_atom": 4.15, "band_gap_eV": 4.14, "gap_is_direct": false, "least_direct_gap_eV": 4.62, "density_g_per_cm3": 1.9, "volume_Å3_per_atom": 10.69, "magnetic_order": "none", "dimensions_of_bonding": 3, "is_polar": false, "nearest_neighbours_Å": {"N–N": 1.17, "Li–N": 2.18}, "neighbours": {"Li": "6 N (2 at 2.18 and 4 at 2.27 Å) [LiN₆ octahedron, angles 87 to 93°]", "N1": "2 N at 1.17 Å (180° apart)", "N2": "1 N at 1.17 Å and 3 Li (1 at 2.18 and 2 at 2.27 Å)"}, "shortest_distances_of_other_pairs_Å": {"Li–Li": 3.22}, "lowest_mixture_of_other_formulas": [{"formula": "LiN2", "space_group": "P6_3/mmc", "share_of_atoms": 0.75, "formation_energy_eV_per_atom": -0.28, "structure_is_from": "our own calculations"}, {"formula": "N2", "space_group": "Pa-3", "share_of_atoms": 0.25, "formation_energy_eV_per_atom": -0.016, "structure_is_from": "the Materials Project"}], "energy_above_that_mixture_meV_per_atom": 52}, "measured": ["The measured bulk modulus is 19.1 ± 1.4 GPa, by compression (quoted by Ramesh Babu and Vaitheeswaran, arXiv:1311.0145, 2013).", "Measured: density 1.83 g/cm³ (monoclinic).", "Measured: density 1.8 g/cm³.", "Measured: formation enthalpy 10.8 kJ/mol (298 K).", "Measured: formation enthalpy 11 kJ/mol."], "notes_on_the_results": {"notes": ["Through its 6 N, Li shares edges with 6 Li.", "Another structure of this formula, one built by analogy with a form of NaN₃, in space group R-3m, lies 4 meV per atom above the crystal, which counts as a tie, and its volume is about 2% larger.", "The relaxed crystal is itself among the listed phases, one from the Materials Project, and the Materials Project or the COD lists a sample in its space group.", "No moments survive from a start with parallel spins.", "The band gap is indirect, from the zone-boundary point k = (0, 0, 0.5) to the zone-boundary point k = (1, 0, −0.5). The least direct gap lies at the zone-boundary point k = (0.5, 0.5, −0.5). Here k is in the reciprocal axes of the conventional cell."]}, "run_times": {"relaxation_and_ground_state": ["r²SCAN single point, 2 runs (4 atoms): 5 s (196 k-points, spin-polarised) and 8 s (968 k-points) on 4 vCPUs (AMD EPYC).", "r²SCAN relaxation (4 atoms, 196 k-points, 8 steps): 8 s on 4 vCPUs (AMD EPYC).", "r²SCAN single point with band energies, 4 runs (4 atoms, 196 k-points): from 4 s (bands at 37 k-points) to 7 s (bands at 357 k-points) on 4 vCPUs (AMD EPYC), summing to 21 s.", "Together these used 2.8 vCPU-minutes."]}}